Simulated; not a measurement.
{"formula": "NbPd6Ga", "space_group": "P4/mmm", "property": "optical response and colour of a metal", "method": {"name": "r²SCAN", "program": "dft", "known_error": "In our tests on 21 metals, its reflectance near 633 nm missed the measured one by 4 percentage points in the median, but by 19 to 28 in copper, TiN and AuAl₂, and in an earlier test by 38 in VN."}, "notes": ["The spectrum is that of independent particles, without local fields or spin–orbit coupling. The free electrons' damping isn't calculated, but taken as 0.1 eV. The transitions between bands are smeared by 0.1 eV, and their lifetimes, which would smooth peaks and dips, are left out.", "A reflectance is a flat surface's at normal incidence, and the colour is that of its mirror reflection in daylight. They and ε are means over polarisations. The film is free-standing and has that mean ε, and the sunlight is AM1.5G. The sphere is far smaller than the wavelength, and a value for a range is a mean over photon energy. The dip is the lowest clear local minimum from 390 to 750 nm, and its place is only rough.", "The lowest plasmon is taken as the first energy at which ε₁ rises through zero with an ε₂ under 2, or under 5 if that zero is sharp. The strongest peak of energy loss can lie far higher. Over 8 eV ε₁ often grazes zero, so the plasmon can be many eV wide, and another zero could have counted. Its energy hasn't been tested against measurement."], "structure": {"cell": {"a": 3.914, "c": 7.813}, "sites": [["Nb", "1a", 0, 0, 0], ["Pd", "1c", 0.5, 0.5, 0], ["Pd", "1d", 0.5, 0.5, 0.5], ["Pd", "4i", 0, 0.5, 0.2476], ["Ga", "1b", 0, 0, 0.5]], "relaxed_in": "r²SCAN", "starting_structure": "a calculated one from the Alexandria database"}, "values": {"unscreened_plasma_energy_of_free_electrons_eV": 2.47, "least_unscreened_plasma_energy_over_polarisations_eV": 2.42, "polarisation_of_plasmon_and_onset": "none, as they are those of the mean ε", "lowest_plasmon_eV": 20.79, "interband_onset_eV": null, "reflectance_percent": {"450 nm": 64, "550 nm": 65, "633 nm": 59, "650 nm": 59}, "permittivity_at_633_nm": {"ε1": 8.5, "ε2": 34}, "dip_in_reflectance": {"wavelength_nm": 660, "reflectance_percent": 59}, "interband_ε2": {"0.5 eV": 12, "0.75 eV": 32, "1 eV": 58, "1.25 eV": 51, "1.5 eV": 45, "2 eV": 35, "3 eV": 19, "5 eV": 7.2}, "colour_CIELAB": {"L*": 84, "a*": -5, "b*": 0, "C*": 5}, "sunlight_absorbed_by_an_opaque_piece_percent": 37, "daylight_through_a_10_nm_film_percent": 10, "width_of_hyperbolic_range_eV": 0.0, "absorption_of_a_small_sphere_in_water_um2_per_um3": {"400 to 700 nm": 9.2, "700 to 1350 nm": 2.7}, "mean_interband_ε2_from_800_to_2500_nm": 42}, "ground_state": {"method": "r²SCAN", "program": "dft", "energy_above_hull_meV_per_atom": 0, "magnetic_order": "none"}, "notes_on_the_results": {"notes": ["The free electrons' plasma energy is 2.47 eV (2.5 across c and 2.4 along c). The mean ε₁ first rises through zero at 0.33 eV, but with an ε₂ of 29 that is too damped to count as a plasmon. The lowest zero that is sharp, or has little loss, is the plasmon at 20.79 eV.", "Up to 8 eV, the mean ε₂ of the transitions between bands has local peaks of 59 at 1.0 eV and 42 at 2.2 eV. It is already over 1 at 0.3 eV, the lowest energy that is looked at, so no onset is given. A clear window, in which it stays under 1 just above the plasmon, is looked for only where the plasmon lies under 5 eV.", "At 633 nm, depending on the polarisation, it reflects 60% across c and 57% along c, a contrast of 3 points.", "The absorption of a small sphere of it in water has no strong, clear peak between 0.5 and 5 eV, but rises to 75 μm² per μm³ by 5 eV. The sphere's plasmon needs ε₁ near −3.5 and a small ε₂."]}, "run_times": {"this_property": ["r²SCAN single point with independent-particle optics (8 atoms, 486 k-points, 72 empty bands, k·p interpolation between the k-points): 15 min on 4 vCPUs (AMD EPYC)."]}}